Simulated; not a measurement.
{"formula": "TaON", "space_group": "P2_1/c", "property": "point defect", "of": {"defect": "O vacancy"}, "method": {"name": "DD-RSH-CAM supercell at one k-point, with the atoms relaxed from where r²SCAN left them after a search in PBEsol, and corrected for its size, with r²SCAN's changes of energy in a larger supercell of 192 atoms", "program": "VASP 6.6.1, with our DFT code for the band gap and the permittivities, and pydefect 0.10.1 for the correction", "known_error": "Seven anion vacancies' levels were 0.2 eV from measured ones on average; those tests had no larger supercell and no relaxation in the hybrid."}, "notes": ["Charges from +2 to 0 were calculated, in a supercell of 96 atoms whose images lie 10.4 Å apart. There, at one mean-value k-point, away from Γ, VASP relaxed five defect structures with PBEsol, and then, with r²SCAN, the best at each charge that the defect held. A relaxation stops, often at its first step in the second functional, once it is predicted to gain under 4 meV more in the first or 8 meV in the second, and that gain is counted. One that runs out of steps may have up to 50 meV left. The size correction (after Kumagai and Oba) uses a static permittivity of 19 to 33 by axis.", "The remaining notes are on the crystal's structure and ground state.", "The gap in r²SCAN is typically 20 to 30% too narrow, by our tests."], "caution": "Some of these results are doubtful; see the notes after them.", "values": {"host_band_gap_eV": 3.39, "stable_charges": [2, 1, 0], "further_charges_may_be_stable": true, "transition_levels": [{"charges": "+2/+1", "above_valence_band_eV": 2.44, "below_conduction_band_eV": 0.95}, {"charges": "+1/0", "above_valence_band_eV": 2.78, "below_conduction_band_eV": 0.6}], "capture_of_a_carrier": {"charge_before": 1, "captures": "hole", "zero_phonon_line_eV": 2.44, "relaxation_energy_eV": 0.63, "mean_phonon_energy_meV": 53, "huang_rhys_factor": 11.8, "classical_barrier_to_nonradiative_capture_eV": 1.3, "emission_peak_if_radiative_eV": 1.81, "emission_width_at_300_K_eV": 0.49}}, "structure": {"cell": {"a": 4.972, "b": 5.035, "c": 5.186, "beta": 99.64}, "sites": [["Ta", "4e", 0.207, 0.0453, 0.2839], ["O", "4e", 0.4378, 0.1742, 0.653], ["N", "4e", 0.0557, 0.744, 0.5211]], "relaxed_in": "r²SCAN", "starting_structure": "a measured one from the Crystallography Open Database"}, "ground_state": {"method": "r²SCAN", "program": "our DFT code", "energy_above_hull_meV_per_atom": 0, "magnetic_order": "none"}, "notes_on_the_results": {"notes": ["VASP then relaxed the perfect cell and three of the defect's structures in DD-RSH-CAM, on the same lattice. The perfect cell's atoms moved by up to 0.02 Å, which gained 0.07 eV, and the defect's structures were given the same moves beforehand. The valence-band top is the perfect cell's highest level, moved by r²SCAN's step from its k-point to the true top. The gap of 3.39 eV is DD-RSH-CAM's by our DFT code on r²SCAN's structure, plus the 0.04 eV by which relaxing widened it at the cell's k-point. These values leave out spin–orbit coupling, which hardly changes the ground state's gap. DD-RSH-CAM's share of exact exchange falls from 100% at short range to 13% at long range, which is the inverse of the crystal's electronic permittivity, and is half way between at 0.3 Å. Where a band edge is made of d levels whose shell isn't full, DD-RSH-CAM's gap can be far too wide: by 1 to 3 eV in the monoxides from MnO to NiO (Liu et al., 2020, J. Phys.: Condens. Matter 32, 015502). In our tests it is 0.7 eV too wide in TiO₂, whose shell is empty, and in LiCoO₂, whose cobalt has no moment, it is 6.5 eV where HSE06 gives 4.2.", "With r²SCAN, VASP also relaxed the states that are stable or nearly so in a larger supercell, of 192 atoms whose images lie 13.1 Å apart, and corrected them likewise. That changed their energies by +0.01 eV at +2, 0.00 eV at +1 and +0.01 eV at 0. DD-RSH-CAM wasn't run in that cell, and its energies at those charges are given the same changes.", "As the Fermi level rises through the gap, the defect's charge goes from +2 to +1, then 0. (+2/+1) lies 2.44 eV above the valence-band top and 0.95 eV below the conduction-band bottom. (+1/0) lies 2.78 eV above the valence-band top and 0.60 eV below the conduction-band bottom. No negative state was found to be stable in the gap.", "Counting from the valence-band top, the study from r²SCAN's energies, in HSE06's gap of 3.1 eV, has (+2/+1) at 2.23 eV; (+1/0) at 2.62 eV. That puts (+2/+1) 0.89 eV and (+1/0) 0.51 eV below HSE06's conduction-band bottom.", "At a charge of +2, its 3 nearest Ta (at first 2.01 to 2.15 Å away) move about 0.2 Å outwards. At a charge of +1, with one unpaired electron and 70% of the atoms' spin on three Ta, its 3 nearest Ta (at first 2.01 to 2.15 Å away) move about 0.1 Å outwards. At a charge of 0, its 3 nearest Ta (at first 2.01 to 2.15 Å away) move by under 0.05 Å on average.", "The defect's own relaxation in DD-RSH-CAM gained 0.02 eV at +2, 0.03 eV at +1 and 0.03 eV at 0.", "At a charge of +1 the defect can capture a hole from the valence-band top, which frees 2.44 eV. The atoms then move, by 2.3 amu^½ Å in mass-weighted distance, and give 0.63 eV to phonons, so the emission peaks at 1.81 eV. Of that relaxation, 0.17 eV is the correction for the cell's size, mostly for the ions' polarisation beyond it. The motion and its forces are only those within the cell. By the forces that set off that motion, the phonons' mean energy is 53 meV, and so the Huang–Rhys factor is 12. That makes the band 0.43 eV wide at half its height in the cold, and 0.49 eV at 300 K. The two states' parabolas cross 1.3 eV up, which is the classical barrier to capture without light. Any error in DD-RSH-CAM's gap passes into these energies. Stiff modes rule the phonons' mean energy, so the Huang–Rhys factor is a lower bound. This hybrid's light wasn't checked against measurement.", "No run was made at a negative charge, since the search stops where PBEsol shows no level of the defect's own for more electrons, so such a state isn't ruled out.", "The study in r²SCAN has these doubts, which the hybrid hasn't tested. With the Fermi level at the valence-band top, N on O's site and a distant vacancy of N together cost 2.5 eV less, so there this vacancy may turn into such a pair.", "The remaining notes are on the crystal's structure and ground state.", "Only estimates put some other structures of this formula higher, so one may still be lower. They rest partly on a stored DFT result in ABINIT's r²SCAN, shifted by a fit to the scale of our DFT code's r²SCAN, and partly on a structure that a learned potential relaxed, and DFT didn't."]}, "run_times": {"this_property": ["Our DFT code, r²SCAN DFPT permittivity and Born charges with their ground state (12 atoms, 120 k-points, further k-points of its own for the field's response): 28 s on 4 vCPUs (Intel Xeon Platinum 8375C).", "Our DFT code, RPA@r²SCAN dielectric matrix at one q-point with its ground state (12 atoms, 4 k-points, 1,149 empty bands, 150 eV screening cutoff): 13 s on 16 vCPUs (AMD EPYC).", "Our DFT code, DD-RSH-CAM single point (12 atoms, 80 k-points): 51 s on 16 vCPUs (AMD EPYC).", "Our DFT code, DD-RSH-CAM's screened stand-in single point with band energies (12 atoms, 80 k-points, bands at 5 k-points): 69 s on 16 vCPUs (AMD EPYC).", "Our DFT code, r²SCAN single point (12 atoms, 80 k-points): 8 s on 4 vCPUs (AMD EPYC).", "Our DFT code, HSE06 single point with band energies (12 atoms, 80 k-points, bands at 5 k-points): 49 s on 16 vCPUs (AMD EPYC).", "Our DFT code, r²SCAN single point with band energies (12 atoms, 160 k-points, bands at 4 k-points): 14 s on 4 vCPUs (AMD EPYC).", "Our DFT code, r²SCAN DFPT Γ-point phonons, permittivity and Born charges with their ground state (12 atoms, 120 k-points, further k-points of its own for the field's response): 18 s on 16 vCPUs (AMD EPYC).", "pydefect, finite-size charge corrections, 11 runs: 2 to 3 s each on 4 vCPUs, summing to 27 s.", "Its runs, timed or not, include those on the perfect crystal, and the semilocal search for the defect's structures."]}}